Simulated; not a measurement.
{"formula": "Ga4SnSe7", "space_group": "Pc", "property": "infrared spectrum", "method": {"name": "r²SCAN+rVV10, from the harmonic vibrations at Γ and the Born charges, with the response to a field in r²SCAN", "program": "dft", "known_error": "In our tests of r²SCAN on 200 measured infrared and Raman lines of 41 crystals, half of the frequencies were within 1.6% and nine in ten within 7%, soft ones worst, but no intensity was compared with a measurement."}, "notes": ["By symmetry, the optical modes are 34A′ + 35A″, seen in both Raman and infrared spectra.", "Only a few kinds of bond are examined in naming a mode's motion, so it may also stretch others.", "The lines are at their harmonic, transverse frequencies. Stability away from Γ wasn't calculated. Intensities are areas, averaged over directions and for a mole of the formula as it's written. A relative one has the largest as 100. Brackets give the direction of the field that is absorbed. Only the main shares of the kinetic energy are given.", "The values leave out spin–orbit coupling.", "The remaining notes are on the crystal's structure and ground state.", "The gap in r²SCAN+rVV10 is typically 20 to 30% too narrow, by our tests."], "values": {"infrared_active_lines": 69, "strongest_line_cm-1": 227, "its_intensity_km_per_mol": 276, "total_intensity_km_per_mol": 2265, "highest_polar_longitudinal_frequency_cm-1": 296, "lines": [{"frequency_cm-1": 29, "symmetry": "A″ (∥ b)", "relative_intensity": 0, "raman_active": true, "kinetic_energy": "Se 65%, Ga 25%"}, {"frequency_cm-1": 33, "symmetry": "A′ (⊥ b)", "relative_intensity": 6, "raman_active": true, "kinetic_energy": "Se 50%, Ga 27%, Sn 24%"}, {"frequency_cm-1": 35, "symmetry": "A″ (∥ b)", "relative_intensity": 0, "raman_active": true, "kinetic_energy": "Se 60%, Sn 32%"}, {"frequency_cm-1": 36, "symmetry": "A′ (⊥ b)", "relative_intensity": 26, "raman_active": true, "kinetic_energy": "Se 52%, Sn 43%"}, {"frequency_cm-1": 39, "symmetry": "A′ (⊥ b)", "relative_intensity": 7, "raman_active": true, "kinetic_energy": "Se 63%, Sn 22%, Ga 15%"}, {"frequency_cm-1": 47, "symmetry": "A″ (∥ b)", "relative_intensity": 0, "raman_active": true, "kinetic_energy": "Se 45%, Sn 43%"}, {"frequency_cm-1": 51, "symmetry": "A″ (∥ b)", "relative_intensity": 0, "raman_active": true, "kinetic_energy": "Se 52%, Sn 27%, Ga 21%"}, {"frequency_cm-1": 55, "symmetry": "A″ (∥ b)", "relative_intensity": 0, "raman_active": true, "kinetic_energy": "Se 56%, Ga 35%"}, {"frequency_cm-1": 59, "symmetry": "A′ (⊥ b)", "relative_intensity": 0, "raman_active": true, "kinetic_energy": "Se 54%, Sn 25%, Ga 21%"}, {"frequency_cm-1": 64, "symmetry": "A′ (⊥ b)", "relative_intensity": 9, "raman_active": true, "kinetic_energy": "Se 47%, Sn 30%, Ga 23%"}, {"frequency_cm-1": 70, "symmetry": "A″ (∥ b)", "relative_intensity": 0, "raman_active": true, "kinetic_energy": "Se 53%, Ga 30%, Sn 17%"}, {"frequency_cm-1": 74, "symmetry": "A′ (⊥ b)", "relative_intensity": 3, "raman_active": true, "kinetic_energy": "Se 47%, Ga 33%, Sn 20%"}, {"frequency_cm-1": 76, "symmetry": "A″ (∥ b)", "relative_intensity": 0, "raman_active": true, "kinetic_energy": "Se 58%, Ga 36%"}, {"frequency_cm-1": 77, "symmetry": "A′ (⊥ b)", "relative_intensity": 11, "raman_active": true, "kinetic_energy": "Se 61%, Ga 33%"}, {"frequency_cm-1": 79, "symmetry": "A″ (∥ b)", "relative_intensity": 0, "raman_active": true, "kinetic_energy": "Se 48%, Ga 29%, Sn 23%"}, {"frequency_cm-1": 80, "symmetry": "A′ (⊥ b)", "relative_intensity": 2, "raman_active": true, "kinetic_energy": "Se 47%, Ga 35%, Sn 17%"}, {"frequency_cm-1": 80, "symmetry": "A″ (∥ b)", "relative_intensity": 0, "raman_active": true, "kinetic_energy": "Se 55%, Ga 37%"}, {"frequency_cm-1": 81, "symmetry": "A′ (⊥ b)", "relative_intensity": 4, "raman_active": true, "kinetic_energy": "Se 65%, Ga 33%"}, {"frequency_cm-1": 82, "symmetry": "A″ (∥ b)", "relative_intensity": 0, "raman_active": true, "kinetic_energy": "Se 54%, Ga 28%, Sn 18%"}, {"frequency_cm-1": 88, "symmetry": "A′ (⊥ b)", "relative_intensity": 4, "raman_active": true, "kinetic_energy": "Se 56%, Ga 41%"}, {"frequency_cm-1": 90, "symmetry": "A″ (∥ b)", "relative_intensity": 0, "raman_active": true, "kinetic_energy": "Se 63%, Ga 31%"}, {"frequency_cm-1": 94, "symmetry": "A′ (⊥ b)", "relative_intensity": 0, "raman_active": true, "kinetic_energy": "Se 63%, Ga 34%"}, {"frequency_cm-1": 101, "symmetry": "A″ (∥ b)", "relative_intensity": 4, "raman_active": true, "kinetic_energy": "Se 74%, Ga 23%"}, {"frequency_cm-1": 101, "symmetry": "A′ (⊥ b)", "relative_intensity": 28, "raman_active": true, "kinetic_energy": "Se 79%, Ga 19%"}, {"frequency_cm-1": 105, "symmetry": "A″ (∥ b)", "relative_intensity": 2, "raman_active": true, "kinetic_energy": "Se 64%, Ga 32%"}, {"frequency_cm-1": 108, "symmetry": "A′ (⊥ b)", "relative_intensity": 1, "raman_active": true, "kinetic_energy": "Se 54%, Ga 42%"}, {"frequency_cm-1": 109, "symmetry": "A″ (∥ b)", "relative_intensity": 0, "raman_active": true, "kinetic_energy": "Se 60%, Ga 27%"}, {"frequency_cm-1": 111, "symmetry": "A′ (⊥ b)", "relative_intensity": 2, "raman_active": true, "kinetic_energy": "Se 69%, Ga 24%"}, {"frequency_cm-1": 115, "symmetry": "A″ (∥ b)", "relative_intensity": 0, "raman_active": true, "kinetic_energy": "Se 73%, Ga 24%"}, {"frequency_cm-1": 120, "symmetry": "A″ (∥ b)", "relative_intensity": 2, "raman_active": true, "kinetic_energy": "Se 61%, Ga 35%"}, {"frequency_cm-1": 122, "symmetry": "A′ (⊥ b)", "relative_intensity": 0, "raman_active": true, "kinetic_energy": "Se 59%, Ga 33%"}, {"frequency_cm-1": 132, "symmetry": "A″ (∥ b)", "relative_intensity": 3, "raman_active": true, "kinetic_energy": "Se 56%, Ga 43%"}, {"frequency_cm-1": 136, "symmetry": "A′ (⊥ b)", "relative_intensity": 3, "raman_active": true, "kinetic_energy": "Se 69%, Ga 29%"}, {"frequency_cm-1": 150, "symmetry": "A′ (⊥ b)", "relative_intensity": 45, "raman_active": true, "kinetic_energy": "Se 74%, Sn 23%"}, {"frequency_cm-1": 150, "symmetry": "A″ (∥ b)", "relative_intensity": 0, "raman_active": true, "kinetic_energy": "Se 74%, Sn 24%"}, {"frequency_cm-1": 173, "symmetry": "A″ (∥ b)", "relative_intensity": 0, "raman_active": true, "kinetic_energy": "Se 90%"}, {"frequency_cm-1": 179, "symmetry": "A′ (⊥ b)", "relative_intensity": 1, "raman_active": true, "kinetic_energy": "Se 94%"}, {"frequency_cm-1": 182, "symmetry": "A″ (∥ b)", "relative_intensity": 4, "raman_active": true, "kinetic_energy": "Se 85%"}, {"frequency_cm-1": 184, "symmetry": "A′ (⊥ b)", "relative_intensity": 6, "raman_active": true, "kinetic_energy": "Se 69%, Sn 28%"}, {"frequency_cm-1": 185, "symmetry": "A″ (∥ b)", "relative_intensity": 12, "raman_active": true, "kinetic_energy": "Se 72%, Sn 25%"}, {"frequency_cm-1": 190, "symmetry": "A′ (⊥ b)", "relative_intensity": 4, "raman_active": true, "kinetic_energy": "Se 93%"}, {"frequency_cm-1": 194, "symmetry": "A″ (∥ b)", "relative_intensity": 3, "raman_active": true, "kinetic_energy": "Se 94%"}, {"frequency_cm-1": 196, "symmetry": "A′ (⊥ b)", "relative_intensity": 1, "raman_active": true, "kinetic_energy": "Se 94%"}, {"frequency_cm-1": 203, "symmetry": "A′ (⊥ b)", "relative_intensity": 0, "raman_active": true, "kinetic_energy": "Se 94%"}, {"frequency_cm-1": 206, "symmetry": "A″ (∥ b)", "relative_intensity": 1, "raman_active": true, "kinetic_energy": "Se 97%"}, {"frequency_cm-1": 216, "symmetry": "A′ (⊥ b)", "relative_intensity": 75, "raman_active": true, "kinetic_energy": "Se 60%, Ga 40%", "motion": "stretches Ga–Se"}, {"frequency_cm-1": 217, "symmetry": "A″ (∥ b)", "relative_intensity": 64, "raman_active": true, "kinetic_energy": "Se 57%, Ga 43%", "motion": "stretches Ga–Se"}, {"frequency_cm-1": 219, "symmetry": "A′ (⊥ b)", "relative_intensity": 23, "raman_active": true, "kinetic_energy": "Ga 55%, Se 45%", "motion": "stretches Ga–Se"}, {"frequency_cm-1": 226, "symmetry": "A″ (∥ b)", "relative_intensity": 3, "raman_active": true, "kinetic_energy": "Se 51%, Ga 49%", "motion": "stretches Ga–Se"}, {"frequency_cm-1": 227, "symmetry": "A′ (⊥ b)", "relative_intensity": 100, "raman_active": true, "kinetic_energy": "Se 52%, Ga 48%", "motion": "stretches Ga–Se"}, {"frequency_cm-1": 228, "symmetry": "A″ (∥ b)", "relative_intensity": 3, "raman_active": true, "kinetic_energy": "Ga 54%, Se 45%", "motion": "stretches Ga–Se"}, {"frequency_cm-1": 233, "symmetry": "A″ (∥ b)", "relative_intensity": 1, "raman_active": true, "kinetic_energy": "Ga 50%, Se 50%", "motion": "stretches Ga–Se"}, {"frequency_cm-1": 234, "symmetry": "A′ (⊥ b)", "relative_intensity": 9, "raman_active": true, "kinetic_energy": "Se 51%, Ga 49%", "motion": "stretches Ga–Se"}, {"frequency_cm-1": 235, "symmetry": "A′ (⊥ b)", "relative_intensity": 15, "raman_active": true, "kinetic_energy": "Ga 67%, Se 33%", "motion": "stretches Ga–Se"}, {"frequency_cm-1": 238, "symmetry": "A″ (∥ b)", "relative_intensity": 17, "raman_active": true, "kinetic_energy": "Ga 55%, Se 45%", "motion": "stretches Ga–Se"}, {"frequency_cm-1": 243, "symmetry": "A′ (⊥ b)", "relative_intensity": 58, "raman_active": true, "kinetic_energy": "Ga 50%, Se 50%", "motion": "stretches Ga–Se"}, {"frequency_cm-1": 243, "symmetry": "A″ (∥ b)", "relative_intensity": 0, "raman_active": true, "kinetic_energy": "Ga 50%, Se 49%", "motion": "stretches Ga–Se"}, {"frequency_cm-1": 249, "symmetry": "A″ (∥ b)", "relative_intensity": 0, "raman_active": true, "kinetic_energy": "Ga 64%, Se 35%", "motion": "stretches Ga–Se"}, {"frequency_cm-1": 249, "symmetry": "A′ (⊥ b)", "relative_intensity": 27, "raman_active": true, "kinetic_energy": "Ga 61%, Se 38%", "motion": "stretches Ga–Se"}, {"frequency_cm-1": 251, "symmetry": "A′ (⊥ b)", "relative_intensity": 36, "raman_active": true, "kinetic_energy": "Ga 57%, Se 42%", "motion": "stretches Ga–Se"}, {"frequency_cm-1": 254, "symmetry": "A″ (∥ b)", "relative_intensity": 37, "raman_active": true, "kinetic_energy": "Ga 55%, Se 45%", "motion": "stretches Ga–Se"}, {"frequency_cm-1": 259, "symmetry": "A′ (⊥ b)", "relative_intensity": 6, "raman_active": true, "kinetic_energy": "Ga 52%, Se 48%", "motion": "stretches Ga–Se"}, {"frequency_cm-1": 261, "symmetry": "A″ (∥ b)", "relative_intensity": 0, "raman_active": true, "kinetic_energy": "Ga 53%, Se 47%", "motion": "stretches Ga–Se"}, {"frequency_cm-1": 271, "symmetry": "A′ (⊥ b)", "relative_intensity": 2, "raman_active": true, "kinetic_energy": "Ga 67%, Se 33%", "motion": "stretches Ga–Se"}, {"frequency_cm-1": 271, "symmetry": "A″ (∥ b)", "relative_intensity": 42, "raman_active": true, "kinetic_energy": "Ga 65%, Se 34%", "motion": "stretches Ga–Se"}, {"frequency_cm-1": 278, "symmetry": "A′ (⊥ b)", "relative_intensity": 32, "raman_active": true, "kinetic_energy": "Ga 57%, Se 43%", "motion": "stretches Ga–Se"}, {"frequency_cm-1": 284, "symmetry": "A″ (∥ b)", "relative_intensity": 29, "raman_active": true, "kinetic_energy": "Ga 61%, Se 39%", "motion": "stretches Ga–Se"}, {"frequency_cm-1": 287, "symmetry": "A′ (⊥ b)", "relative_intensity": 39, "raman_active": true, "kinetic_energy": "Ga 65%, Se 35%", "motion": "stretches Ga–Se"}, {"frequency_cm-1": 291, "symmetry": "A″ (∥ b)", "relative_intensity": 3, "raman_active": true, "kinetic_energy": "Ga 63%, Se 36%", "motion": "stretches Ga–Se"}]}, "structure": {"cell": {"a": 7.592, "b": 6.676, "c": 13.044, "beta": 106.78}, "sites": [["Ga", "2a", 0, 0.0614, 0], ["Ga", "2a", 0.2489, 0.4238, 0.5076], ["Ga", "2a", 0.3726, 0.2476, 0.2429], ["Ga", "2a", 0.5031, 0.073, 0.0028], ["Sn", "2a", 0.847, 0.3685, 0.1936], ["Se", "2a", 0.0909, 0.0583, 0.194], ["Se", "2a", 0.2115, 0.2444, 0.9232], ["Se", "2a", 0.3727, 0.413, 0.695], ["Se", "2a", 0.487, 0.2683, 0.4393], ["Se", "2a", 0.6096, 0.0537, 0.1965], ["Se", "2a", 0.7293, 0.2676, 0.9535], ["Se", "2a", 0.9539, 0.2745, 0.4344]], "relaxed_in": "r²SCAN+rVV10", "starting_structure": "a measured one from the Crystallography Open Database"}, "ground_state": {"method": "r²SCAN+rVV10", "program": "dft", "energy_above_hull_meV_per_atom": 0, "magnetic_order": "none"}, "notes_on_the_results": {"notes": ["The Born charges, as means over directions and each element's atoms, are 2.48 for Ga, 2.64 for Sn and −1.79 for Se. A line's dipole needn't follow from the mean Born charges, since their principal values run from 1.29 to 3.34 for Ga, from 1.44 to 3.62 for Sn and from −2.64 to −0.78 for Se."]}, "run_times": {"this_property": ["r²SCAN+rVV10 finite-difference Γ-point phonons with their ground state (24 atoms, 24 k-points): 9.2 min on 16 vCPUs (AMD EPYC).", "r²SCAN DFPT permittivity and Born charges with their ground state (24 atoms, 24 k-points, further k-points of its own for the field's response): 4.6 min on 16 vCPUs (AMD EPYC).", "Together these used 3.7 vCPU-hours."]}}